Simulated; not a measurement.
{"formula": "La2CF", "space_group": "R3m", "property": "optical response and colour of a metal", "method": {"name": "r²SCAN", "program": "dft", "known_error": "In our tests on 21 metals, its reflectance near 633 nm missed the measured one by 4 percentage points in the median, but by 19 to 28 in copper, TiN and AuAl₂, and in an earlier test by 38 in VN."}, "notes": ["The spectrum is that of independent particles, without local fields or spin–orbit coupling. The free electrons' damping isn't calculated, but taken as 0.1 eV. The transitions between bands are smeared by 0.1 eV, and their lifetimes, which would smooth peaks and dips, are left out.", "A reflectance is a flat surface's at normal incidence, and the colour is that of its mirror reflection in daylight. They and ε are means over polarisations. The film is free-standing and has that mean ε, and the sunlight is AM1.5G. The sphere is far smaller than the wavelength, and a value for a range is a mean over photon energy. The dip is the lowest clear local minimum from 390 to 750 nm, and its place is only rough.", "r²SCAN misplaces the f levels of La, so the transitions from or to them are unreliable.", "The lowest plasmon is taken as the first energy at which ε₁ rises through zero with an ε₂ under 2, or under 5 if that zero is sharp. The strongest peak of energy loss can lie far higher."], "caution": "The crystal's structure or ground state is in some doubt; see the notes after the results.", "values": {"unscreened_plasma_energy_of_free_electrons_eV": 3.53, "least_unscreened_plasma_energy_over_polarisations_eV": 1.51, "polarisation_of_plasmon_and_onset": "across c", "lowest_plasmon_eV": 4.91, "interband_onset_eV": 0.77, "width_of_clear_window_above_plasmon_eV": 0.0, "reflectance_percent": {"450 nm": 38, "550 nm": 28, "633 nm": 30, "650 nm": 30}, "permittivity_at_633_nm": {"ε1": 6.3, "ε2": 7.1}, "dip_in_reflectance": {"wavelength_nm": 400, "reflectance_percent": 34}, "interband_ε2": {"0.5 eV": 0.0, "0.75 eV": 0.56, "1 eV": 4.4, "1.25 eV": 5.3, "1.5 eV": 6.1, "2 eV": 7.0, "3 eV": 10, "5 eV": 4.0}, "colour_CIELAB": {"L*": 61, "a*": 6, "b*": -10, "C*": 12}, "sunlight_absorbed_by_an_opaque_piece_percent": 63, "daylight_through_a_10_nm_film_percent": 51, "width_of_hyperbolic_range_eV": 0.48, "absorption_of_a_small_sphere_in_water_um2_per_um3": {"400 to 700 nm": 12, "700 to 1350 nm": 11}, "mean_interband_ε2_from_800_to_2500_nm": 3.4}, "structure": {"cell": {"a": 3.71, "c": 20.054}, "sites": [["La", "3a", 0, 0, 0], ["La", "3a", 0, 0, 0.188], ["C", "3a", 0, 0, 0.5935], ["F", "3a", 0, 0, 0.4239]], "relaxed_in": "r²SCAN", "starting_structure": "a calculated one from the Alexandria database"}, "ground_state": {"method": "r²SCAN", "program": "dft", "energy_above_hull_meV_per_atom": 69, "magnetic_order": "none"}, "notes_on_the_results": {"notes": ["The free electrons' plasma energy is 3.53 eV (4.2 across c and 1.5 along c). The plasmon is given for light polarised across c, where the crystal conducts best. That polarisation's ε₁ first rises through zero at 1.29 eV, but with an ε₂ of 4.4 that is too damped to count as a plasmon. With such a loss a zero counts only if its width is under a fifth of its energy, and this one's width is 0.48 eV. The lowest zero that is sharp, or has little loss, is the plasmon at 4.91 eV. By axis, the lowest plasmons are: 4.91 eV (a zero at 1.29 eV is too damped) across c and 6.45 eV (a zero at 0.40 eV is too damped) along c.", "Up to 8 eV, the mean ε₂ of the transitions between bands has 5 peaks, of which the lowest in energy and the most prominent are 7.4 at 1.8 eV, 11 at 3.4 eV, 6.0 at 5.6 eV and 4.6 at 7.4 eV. For light polarised across c, the ε₂ of the transitions between bands first reaches 1 at 0.77 eV. It is over 1 at the plasmon, so no clear window, in which it would stay under 1, opens there.", "At 633 nm, depending on the polarisation, it reflects 28% across c and 34% along c, a contrast of 5 points by the unrounded values.", "Between 0.5 and 5 eV, a small sphere of it in water absorbs with its most prominent peak at 4.80 eV, where its cross-section for each volume is 76 μm² per μm³ and ε is −0.72 + 4.6i for the polarisation that absorbs most. The sphere's plasmon needs ε₁ near −3.5 and a small ε₂.", "From 0.45 eV to 0.93 eV the crystal is hyperbolic: ε₁ is negative for one polarisation and positive for another, and in both larger in size than ε₂. The loss matters least at 0.61 eV, where ε is −34 + 7.6i across c and 8.2 + 0.99i along c. Its lower end is set by the positive ε₁, and just beyond it ε is 2.2 + 2.5i along c. Its upper end is set by the negative ε₁, and just beyond it ε is −5.8 + 5.8i across c.", "The remaining notes are on the crystal's structure and ground state.", "Another structure of this formula, one built by analogy in space group R-3m, lies 65 meV per atom below the crystal."]}, "run_times": {"this_property": ["r²SCAN single point with independent-particle optics (4 atoms, 864 k-points, 65 bands, k·p interpolation between the k-points): 44 s on 4 vCPUs (Intel Xeon)."]}}